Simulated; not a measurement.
{"formula": "Y4SnSb3", "space_group": "Pm-3m", "property": "Mössbauer parameters", "of": {"nucleus": "119Sn"}, "method": {"name": "r²SCAN+rVV10", "program": "dft", "known_error": "In our tests its isomer shifts missed 27 measured ones by 0.12 mm/s on average, and its splittings were typically a quarter off, and too large for tin(II)."}, "notes": ["The parameters are for atoms at rest. Velocities are for the γ ray of 23.87 keV.", "The isomer shift is against CaSnO₃ or SnO₂, from the density at the nucleus by a straight line that is fitted to the measured shifts of 27 sites. How well it ranks similar crystals hasn't been tested.", "The values leave out spin–orbit coupling."], "values": {"sites": {"Sn": {"isomer_shift_mm_per_s": 2.0, "quadrupole_splitting_mm_per_s": 0}}}, "structure": {"cell": {"a": 6.187}, "sites": [["Y", "1a", 0, 0, 0], ["Y", "3c", 0, 0.5, 0.5], ["Sn", "1b", 0.5, 0.5, 0.5], ["Sb", "3d", 0.5, 0, 0]], "relaxed_in": "r²SCAN+rVV10", "starting_structure": "a calculated one from the Alexandria database"}, "ground_state": {"method": "r²SCAN+rVV10", "program": "dft", "energy_above_hull_meV_per_atom": 65, "magnetic_order": "none"}, "notes_on_the_results": {"notes": ["By Löwdin's projections, Sn's valence shell holds 1.43 s and 3.22 p electrons. These counts move charge from anions to cations, so they compare only between sites with like neighbours, and to about 0.03 electron. In a few test crystals an s electron was worth about +3.6 mm/s of shift, and a p electron −0.4."]}, "run_times": {"this_property": ["r²SCAN+rVV10 single point with electric field gradients (8 atoms, 13×13×13 k-mesh): 9 s on 16 vCPUs (Intel Xeon).", "r²SCAN+rVV10 single point with electric field gradients (8 atoms, 864 k-points): 16 s on 4 vCPUs (AMD EPYC).", "r²SCAN+rVV10 single point (8 atoms, 500 k-points): 15 s on 4 vCPUs (AMD EPYC).", "Together these used 4.5 vCPU-minutes."]}}